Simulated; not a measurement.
{"guest": "Ge", "face": "PtSi(011)", "about": "Ge in place of Si, from the face inwards. That bears on whether it gathers at the face of a growing film of PtSi, or is buried in it. The face was cut from the crystal with a = 5.66, b = 3.63, c = 5.97 Å, with Si outermost.", "method": "Plane-wave PAW DFT in VASP 6.6.1, with its usual datasets at 450 eV. rev-vdW-DF2 made the structures, from the proposals of the learned potential PET-MAD. RPBE, BEEF-vdW and r²SCAN+rVV10 are single points on those, with all lengths scaled to each one's own lattice. The face is an ideal one, in a small cell with no other defect, and energies are electronic unless they say otherwise. The slab is Pt32Si32, 11.3 Å thick with its lowest 20 atoms held, in a cell of 0.79 nm² by 24.9 Å. Its k-mesh is 3×3 for structures and 4×4 shifted for energies, which are extrapolated from a Gaussian smearing of 0.2 eV, and have a dipole correction. The slab's runs have no spin, and each state was tested for a magnet from one start in rev-vdW-DF2. As the clean slab relaxed, an atom moved by 0.34 Å from the ideal cut. Against rev-vdW-DF2's, lengths are +0.7% in RPBE, +0.5% in BEEF-vdW, -0.5% in r²SCAN+rVV10. The guest is counted from solid Ge, and the atom that it replaces from solid Si, which needn't be in equilibrium with this compound.", "search": "One Si atom was replaced in each of 4 of its planes. At each site, PET-MAD relaxed 32 starts up to 1.5 Å off the site, and DFT the lowest one or two that stayed within 2.4 Å of it and left the other atoms on theirs. Any structure in which whole planes of the film had slid was set aside, even if lower, since these values are for the unfaulted film. The guest may be lower between the atoms, on top of the face, or where a neighbour has filled the site, none of which is sought here, and nor is any barrier.", "known_errors": ["Our check against measurements, mostly quoted ones, had only lone atoms in pure metals, with no halogen and only two on a lattice site. It added the interstitials' zero-point energies. For the deepest H's energy against the enthalpy of solution in the bulk, in 14 cases (H), rev-vdW-DF2 was off by a mean 0.11 eV (24% of their mean size), and by 21% in the changes between them, which met our mark. The first figure is 42% in RPBE, 52% in BEEF-vdW and 23% in r²SCAN+rVV10. For the face's state against the deepest, beside the enthalpy of segregation, in 15 cases (C, S, Si and H), rev-vdW-DF2 was off by a mean 0.29 eV (23% of their mean size), and by 56% in the changes between them, which missed our mark. The first figure is 25% in RPBE, 25% in BEEF-vdW and 30% in r²SCAN+rVV10. Those on a lattice site were off by 0.70 eV (50%) and 0.75 eV (79%), against measurements that we had marked beforehand as weak.", "In random samples, the differences between a case's states and tops moved by a mean 0.01 eV (1% of their mean size) and at most 0.10 eV, in 174 cases, with two more k-points each way in rev-vdW-DF2. Lone atoms' formation energies then moved by a mean 0.01 eV (1% of their mean size) and at most 0.14 eV, in 171 cases. The Bader charges' grid wasn't tested.", "Our DFT code, a second code with its own datasets, differed on the energies between states and tops by a mean 0.02 eV (1% of their mean size) and at most 0.14 eV, in 122 cases, and in r²SCAN+rVV10 by a mean 0.02 eV (1% of their mean size) and at most 0.15 eV, in 122 cases. It didn't repeat the formation energies.", "On lattice sites, a larger slab moved those differences in rev-vdW-DF2 by a mean 0.11 eV (13% of their mean size) and at most 0.53 eV, in 18 cases, and the formation energies by a mean 0.09 eV (5% of their mean size) and at most 0.59 eV, in 20 cases.", "Between the atoms, a larger slab moved those differences in rev-vdW-DF2 by a mean 0.08 eV (4% of their mean size) and at most 0.37 eV, in 9 cases, and the formation energies by a mean 0.05 eV (4% of their mean size) and at most 0.20 eV, in 9 cases.", "With three times the starts, on the same potential, 1 of 119 states and 1 of 15 tops were new or over 0.05 eV lower."], "sites": [{"site_under_the_outermost_atoms_Å": 0.0, "the_guest_lies": "in the site", "formation_energy_eV": {"rev-vdW-DF2": -0.26, "RPBE": -0.25, "BEEF-vdW": -0.35, "r²SCAN+rVV10": -0.22, "range": "0.13 eV, 48% of their mean size", "signs": "agree"}, "energy_over_that_at_5.1_Å_eV": {"rev-vdW-DF2": -0.73, "RPBE": -0.75, "BEEF-vdW": -0.81, "r²SCAN+rVV10": -0.69, "range": "0.12 eV, 16% of their mean size", "signs": "agree"}, "in_rev-vdW-DF2": {"move_off_the_site_Å": 0.26, "height_over_the_clean_face's_outermost_atoms_Å": 0.26, "nearest_neighbours_Å": {"Pt": [2.61, 2.66, 2.69, 2.72], "Si": [2.88]}, "bader_charge_e": 0.45, "largest_move_of_a_film_atom_Å": 0.06, "it_and_its_neighbours_Å": "Ge 0.00 0.00 0.26; Pt -0.04 -2.30 -0.97; Pt -1.00 2.12 -1.00; Pt -2.23 -0.46 -1.17; Pt 2.23 -0.56 -1.20; Si 1.25 1.56 -1.82"}}, {"site_under_the_outermost_atoms_Å": 1.9, "the_guest_lies": "in the site", "formation_energy_eV": {"rev-vdW-DF2": 0.5, "RPBE": 0.53, "BEEF-vdW": 0.49, "r²SCAN+rVV10": 0.51, "range": "0.04 eV, 8% of their mean size", "signs": "agree"}, "energy_over_that_at_5.1_Å_eV": {"rev-vdW-DF2": 0.02, "RPBE": 0.03, "BEEF-vdW": 0.03, "r²SCAN+rVV10": 0.04, "range": "0.02 eV, of values near zero", "signs": "too near zero to tell"}, "in_rev-vdW-DF2": {"move_off_the_site_Å": 0.03, "height_over_the_clean_face's_outermost_atoms_Å": -1.88, "nearest_neighbours_Å": {"Pt": [2.5, 2.51, 2.54, 2.54, 2.61, 2.8], "Si": [2.8, 2.98]}, "bader_charge_e": 0.55, "largest_move_of_a_film_atom_Å": 0.1, "it_and_its_neighbours_Å": "Ge 0.00 0.00 -1.88; Pt 0.95 -2.18 -1.12; Pt 0.06 2.39 -1.12; Pt 2.29 0.54 -0.92; Pt -2.31 0.50 -0.95; Pt -0.42 -1.00 -4.25; Pt 0.93 1.59 -3.98; Si -1.31 -1.60 0.02; Si -2.68 -0.56 -3.05"}}, {"site_under_the_outermost_atoms_Å": 3.1, "the_guest_lies": "in the site", "formation_energy_eV": {"rev-vdW-DF2": 0.57, "RPBE": 0.58, "BEEF-vdW": 0.55, "r²SCAN+rVV10": 0.57, "range": "0.03 eV, 5% of their mean size", "signs": "agree"}, "energy_over_that_at_5.1_Å_eV": {"rev-vdW-DF2": 0.1, "RPBE": 0.09, "BEEF-vdW": 0.09, "r²SCAN+rVV10": 0.1, "range": "0.01 eV, of values near zero", "signs": "agree"}, "in_rev-vdW-DF2": {"move_off_the_site_Å": 0.04, "height_over_the_clean_face's_outermost_atoms_Å": -3.03, "nearest_neighbours_Å": {"Pt": [2.45, 2.5, 2.54, 2.6, 2.63, 2.63], "Si": [2.93, 2.97]}, "bader_charge_e": 0.66, "largest_move_of_a_film_atom_Å": 0.12, "it_and_its_neighbours_Å": "Ge 0.00 0.00 -3.03; Pt -0.95 -0.64 -0.85; Pt 2.28 0.42 -3.98; Pt -2.30 0.45 -4.00; Pt 0.00 2.33 -4.18; Pt 0.89 -2.19 -4.17; Pt 1.32 1.13 -1.05; Si -1.34 -1.63 -5.05; Si 0.01 -2.73 -1.84"}}, {"site_under_the_outermost_atoms_Å": 5.1, "the_guest_lies": "in the site", "formation_energy_eV": {"rev-vdW-DF2": 0.47, "RPBE": 0.49, "BEEF-vdW": 0.46, "r²SCAN+rVV10": 0.47, "range": "0.03 eV, 6% of their mean size", "signs": "agree"}, "in_rev-vdW-DF2": {"move_off_the_site_Å": 0.03, "height_over_the_clean_face's_outermost_atoms_Å": -5.06, "nearest_neighbours_Å": {"Pt": [2.52, 2.52, 2.52, 2.57, 2.63, 2.7], "Si": [2.93, 2.95]}, "bader_charge_e": 0.58, "largest_move_of_a_film_atom_Å": 0.09, "it_and_its_neighbours_Å": "Ge 0.00 0.00 -5.06; Pt 2.27 -0.53 -4.11; Pt -2.28 -0.46 -4.11; Pt 0.81 0.68 -7.35; Pt -0.93 2.12 -3.94; Pt 0.00 -2.37 -3.93; Pt -1.46 -1.18 -7.01; Si 1.33 1.64 -3.04; Si -0.11 2.75 -6.15"}}], "run_times": ["rev-vdW-DF2 single points on a crystal at several volumes in VASP, 3 runs (2 to 8 atoms): 395 to 790 s each on 16 vCPUs (AMD EPYC).", "RPBE single points on a crystal at several volumes in VASP, 3 runs (2 to 8 atoms): 23 to 208 s each on 16 vCPUs (AMD EPYC).", "BEEF-vdW single points on a crystal at several volumes in VASP, 3 runs (2 to 8 atoms): 395 to 862 s each on 16 vCPUs (AMD EPYC).", "r²SCAN+rVV10 single points on a crystal at several volumes in VASP, 3 runs (2 to 8 atoms): 207 to 845 s each on 16 vCPUs (AMD EPYC).", "a search with the learned potential PET-MAD, 5 runs (64 atoms): 64 to 73 s each on 16 vCPUs (AMD EPYC, Intel Xeon).", "rev-vdW-DF2 relaxation of a slab in VASP, with the learned potential PET-MAD choosing the steps, 6 runs (64 atoms): 632 to 918 s each on 16 vCPUs (AMD EPYC).", "rev-vdW-DF2 single point on a slab in VASP, with Bader's charges by critic2, 5 runs (64 atoms): 338 to 621 s each on 16 vCPUs (AMD EPYC, Intel Xeon).", "RPBE, BEEF-vdW and r²SCAN+rVV10 single points on a slab in VASP, 5 runs (64 atoms): 1,651 to 3,023 s each on 16 vCPUs (Intel Xeon).", "rev-vdW-DF2 test for spin in VASP, 5 runs (64 atoms): 1,245 to 7,061 s each on 16 vCPUs (AMD EPYC, Intel Xeon)."]}